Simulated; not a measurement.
{"formula": "Sc6CP2", "space_group": "P2_1/c", "property": "Bader charges", "method": {"name": "r²SCAN, with Bader's analysis of the density", "program": "our DFT code", "known_error": "In our tests on over 100 crystals, our DFT code's and VASP's mean charges of an element differed by 0.01 e in the median, and by about 0.3 e at most, in perchlorates, where our DFT code's match a calculation with all the electrons."}, "notes": ["Sites are numbered by element in the order of the structure's list, and are given only where an element's atoms differ by 0.05 e or more.", "A Bader charge is not an oxidation state: in a salt it's usually smaller, and in an alloy it also counts how the atoms share the space.", "Our own script averages the atoms' charges, and gives any maximum of the density on a bond between two like atoms of a non-metal or metalloid to those atoms.", "Electrons between the atoms, as in an electride, count as an atom's unless the density has a maximum there."], "caution": "The crystal's structure or ground state is in some doubt; see the notes after the results.", "structure": {"cell": {"a": 5.788, "b": 6.826, "c": 10.107, "beta": 122.73}, "sites": [["Sc", "4e", 0.118, 0.0332, 0.2496], ["Sc", "4e", 0.2011, 0.6965, 0.0552], ["Sc", "4e", 0.3786, 0.1693, 0.0543], ["C", "2a", 0, 0, 0], ["P", "4e", 0.3148, 0.1167, 0.7528]], "relaxed_in": "r²SCAN", "starting_structure": "a calculated one from the Alexandria database"}, "values": {"mean_charges_e": {"Sc": 1.17, "C": -2.38, "P": -2.32}, "charges_of_unlike_sites_e": {"Sc1": 1.22, "Sc2": 1.02, "Sc3": 1.27}, "mean_basin_volumes_Å3": {"Sc": 15.1, "C": 18.1, "P": 29.6}}, "ground_state": {"method": "r²SCAN", "program": "our DFT code", "energy_above_hull_meV_per_atom": 0, "magnetic_order": "ferromagnetic", "kind_of_order_is_decided_in_this_method": false}, "notes_on_the_results": {"notes": ["The remaining notes are on the crystal's structure and ground state.", "DFT often gives a metal weak moments that the real one lacks, so this one's may not be real."]}, "run_times": {"this_property": ["Our DFT code, r²SCAN single point with Bader charges (18 atoms, 280 k-points, spin-polarised): 89 s on 16 vCPUs (AMD EPYC)."]}}